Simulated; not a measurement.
{"formula": "Ac4NiRhBr2", "space_group": "P2/m", "property": "Bader charges", "method": {"name": "r²SCAN+rVV10, with Bader's analysis of the density", "program": "our DFT code", "known_error": "In our tests on over 100 crystals, our DFT code's and VASP's mean charges of an element differed by 0.01 e in the median, and by about 0.3 e at most, in perchlorates, where our DFT code's match a calculation with all the electrons."}, "notes": ["A Bader charge is not an oxidation state: in a salt it's usually smaller, and in an alloy it also counts how the atoms share the space.", "Our own script averages the atoms' charges, and gives any maximum of the density on a bond between two like atoms of a non-metal or metalloid to those atoms.", "Electrons between the atoms, as in an electride, count as an atom's unless the density has a maximum there.", "The values leave out spin–orbit coupling."], "structure": {"cell": {"a": 7.436, "b": 4.291, "c": 8.53, "beta": 106.97}, "sites": [["Ac", "2m", 0.266, 0, 0.8045], ["Ac", "2n", 0.2301, 0.5, 0.1943], ["Ni", "1a", 0, 0, 0], ["Rh", "1e", 0.5, 0.5, 0], ["Br", "1f", 0, 0.5, 0.5], ["Br", "1g", 0.5, 0, 0.5]], "relaxed_in": "r²SCAN+rVV10", "starting_structure": "a calculated one from the Alexandria database"}, "values": {"mean_charges_e": {"Ac": 1.44, "Ni": -1.89, "Rh": -2.12, "Br": -0.89}, "mean_basin_volumes_Å3": {"Ac": 30.1, "Ni": 29.3, "Rh": 33.4, "Br": 38.7}}, "ground_state": {"method": "r²SCAN+rVV10", "program": "our DFT code", "energy_above_hull_meV_per_atom": 0, "magnetic_order": "none"}, "run_times": {"this_property": ["Our DFT code, r²SCAN+rVV10 single point with Bader charges (8 atoms, 336 k-points): 38 s on 16 vCPUs (Intel Xeon)."]}}